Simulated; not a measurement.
{"title": "First ligand exchange, on hydroxylated wurtzite ZnO(10-10), with 3.0 terminal OH, 3.0 bridging OH and 3.0 H₂O per nm²: MoO₂Cl₂ binds at O–H and loses Cl as HCl", "sort": "first ligand exchange", "process": "Steps of this sort occur in a precursor's half-cycle of atomic layer deposition. These molecules and this surface are one of many combinations that were calculated for comparison, and need not be a working process.", "equation": "O–H* + MoO₂Cl₂ → O–MoO₂Cl* + HCl", "notation": "A star marks what is bound to the surface.", "surface": "hydroxylated wurtzite ZnO(10-10), with 3.0 terminal OH, 3.0 bridging OH and 3.0 H₂O per nm²", "molecules": ["MoO₂Cl₂, dichlorodioxomolybdenum", "HCl, hydrogen chloride"], "series": [{"series": "on several surfaces: MoO₂Cl₂ binds at X–H and loses Cl as HCl", "what_changes": "the surface", "here": "hydroxylated wurtzite ZnO(10-10), with 3.0 terminal OH, 3.0 bridging OH and 3.0 H₂O per nm²"}], "method": {"slab": "The slab was cut from the bulk crystal, with 4 bilayers, of which the lowest 2 are held. Water was partly split on it, at places that were sought with the learned potential PET-MAD and ranked in r²SCAN+rVV10. Its back has the same ending, which is held too. The cell has r²SCAN+rVV10's own lattice constants. For this record DFT relaxed all but the 88 held atoms of the slab's 176 (Zn₆₄H₃₂O₈₀), in a periodic cell of 12.90 by 10.39 Å at 90° (1.34 nm²) that is 30 Å high. Any DFT that went into making the slab beforehand, as for its lattice constants, was done in our DFT code, another plane-wave PAW code.", "dft": "Plane-wave PAW DFT in VASP 6.6.1, with a cutoff of 500 eV, the Γ point alone, Gaussian smearing of 0.01 eV and a dipole correction. Each gas is one molecule in a box, at the same cutoff. The PAW datasets are VASP's Cl_h, H_GW, Mo_sv_GW, O_GW_new and Zn_GW, whose projectors are applied in real space on slabs. Structures were converged on r²SCAN+rVV10's own forces, to 0.03 eV/Å unless a doubt says otherwise, by our optimiser, in which a learned potential only chooses the next point. Each energy is then a single point from a fresh start, with its total moment held at a whole number. Where a closed shell on a slab had orbitals that polarise easily, or a narrow gap, a start with opposed moments was tried too, and a triplet if that won, if the gap was narrow or, in r²SCAN+rVV10, if one atom had filled and empty levels close together. A molecule with a small gap was tried at other total moments. Other methods began from r²SCAN+rVV10's moments, and on a slab kept an open shell's total. The lowest state is given, and that search can miss a lower one. The values in HSE06-D3(BJ), rev-vdW-DF2 and RPBE are such single points on r²SCAN+rVV10's structures, and not those methods' own minima or saddles. RPBE has no dispersion term, so can put a state that dispersion binds, as it does a large adsorbed molecule, far too high. Short launches in RPBE start each run, seed its spins, and print the charges of r²SCAN+rVV10's orbitals, which they then hold still. Their energies and forces, of which VASP can warn, aren't used.", "search": "Paths were searched with the potential PET-MAD (PET-MAD-S 1.6, learned from r²SCAN without spin), with D3(BJ) added. From 30 choices of reacting atoms it relaxed 218 poses with the bonds half made, tried to climb from 34 of them to saddles, and drove the bonds from 20 other starts, and found 14 paths, repeats included. The choices were of these sorts: at an OH bonded to one Zn, with that group's own hydrogen; at an OH₂ bonded to one Zn, with that group's own hydrogen; at an OH bonded to three Zn, with that group's own hydrogen; at an OH₂ bonded to one Zn, with the proton of a neighbour, an OH bonded to one Zn; at an OH bonded to three Zn, with the proton of a neighbour, an OH bonded to one Zn; at an OH bonded to one Zn, with the proton of a neighbour, an OH bonded to three Zn; at an OH bonded to one Zn, with the proton of a neighbour, an OH₂ bonded to one Zn; at an OH₂ bonded to one Zn, with that group's own hydrogen, from a start that also touches an O atom bonded to three Zn; and 4 more. A second learned potential made 192 further searches for saddles and relaxed 200 poses of the adsorbed gas. 9 of the lowest paths were then tried in DFT. The record gives one that runs downhill from the gas if there is one, and otherwise the lowest, preferring those without side reactions. Each saddle has a negative curvature in DFT, and was followed down on both sides. A lower path, or another reaction altogether, may exist. Any barrier between the gas and the path's start wasn't searched for in DFT.", "zero_point_terms": "They are harmonic, from the vibrations of 12 atoms at and around the reacting bonds, with all the others held. Each is for r²SCAN+rVV10's own states, and needn't suit a method whose value is between others. DFT's are from central differences of 0.03 Å, which soften the turning of an X–H, so that a free H₂'s or HF's reads up to about 200i cm⁻¹. "}, "known_errors": ["This sort of step missed our check against measurements. Against 4 measured apparent activation energies, of silanes with silica's OH and of water with Al–CH₃, with zero-point terms added, r²SCAN+rVV10 was off by 0.27 eV on average (31% of their mean size), and too low in 2. On the same structures the error was 0.26 eV (30%) in HSE06-D3(BJ), 0.28 eV (33%) in rev-vdW-DF2, 0.48 eV (56%) in RPBE. Of 5 differences over 0.3 eV between those cases, r²SCAN+rVV10 had the right sign in 3, and was off by 0.45 eV (55%) on average. One reference was measured in supercritical CO₂, and one is our slope through two measured rates. No barrier of a metal precursor, or on a nitride, was checked. As a rough test of energies, one molecule's ligand exchanges in r²SCAN+rVV10 released this share of a whole cycle's measured heat, which includes the film's condensation: 72% for Al₂O₃. These checks, and any counts of repeated searches, are from calculations in our DFT code, another code. On our DFT code's structures for 81 cases, VASP's barriers and energies differed from that code's by a mean 0.016 eV in r²SCAN+rVV10 (1.4% of their mean size), by 0.009 eV or less in HSE06-D3(BJ) and RPBE (under 1%), and by 0.031 eV in rev-vdW-DF2 (3%). In the 38 quickest of 64 cases that were repeated whole, r²SCAN+rVV10's values differed by a median 0.013 eV (1%). But three of those searches ended with another path or site, and had values up to fourfold, or 1.5 eV, apart.", "In 97 random steps of this kind, searched with one potential, a second search with twice the tries found a path more than 0.1 eV lower, or one with no barrier, in 16, where barriers averaged 0.9 eV. Three slower ones hadn't ended, and neither search can find a mechanism that wasn't among its routes.", "In our DFT code, a finer k-mesh moved barriers and reaction energies by under 0.01 eV on average (under 1%), and by 0.17 eV at most.", "Energies are electronic ones, extrapolated to no smearing, with no zero-point, thermal or entropy terms and no spin–orbit coupling. They hold for this slab and coverage, and the slab's size wasn't varied for this case."], "doubts": ["Some of these results are doubtful; see the notes after them."], "reacting_bonds": {"site_and_mechanism": "at an OH₂ bonded to one Zn, with that group's own hydrogen, from a start that also touches an OH bonded to one Zn", "bonds_to_form": ["H169–Cl180", "Mo177–O162"], "bonds_to_break": ["O162–H169"], "pairs_that_the_search_drew_together": ["Mo177–O164"], "bonds_free_to_break_or_stay": ["Mo177–Cl180"]}, "outcome": "Two saddles were found on the path. The path's largest rise is from intermediate 2 to the products apart.", "values": [{"quantity": "barrier", "definition": "The energy of saddle 2 less that of intermediate 2. It's the path's largest rise from a minimum to a later saddle.", "eV": {"r²SCAN+rVV10": 0.6, "HSE06-D3(BJ)": 0.66, "rev-vdW-DF2": 0.6, "RPBE": 0.61}, "agreement": "The slab's 3 methods with dispersion span 0.06 eV, or 10% of r²SCAN+rVV10's value.", "zero_point_term_to_add_eV": {"r²SCAN+rVV10": -0.16}}, {"quantity": "saddle's energy from the gas", "definition": "The energy of saddle 2 less that of the reactants apart. It's negative where the saddle lies below the gas's level. In RPBE, another of the path's saddles or minima gives a larger value, which is the one given.", "eV": {"r²SCAN+rVV10": -0.74, "HSE06-D3(BJ)": -0.77, "rev-vdW-DF2": -0.45, "RPBE": 0.71}, "agreement": "The slab's 3 methods with dispersion agree on the sign, and span 0.32 eV, or 43% of r²SCAN+rVV10's value. RPBE, without dispersion, has the opposite sign to r²SCAN+rVV10.", "zero_point_term_to_add_eV": {"r²SCAN+rVV10": -0.13}}, {"quantity": "reverse barrier, out of an earlier well", "definition": "The energy of saddle 1 less that of intermediate 2. It's the largest such rise on the way back from the path's end. Intermediate 2 comes before the step's own change is complete, and from the path's end back to it the largest rise is only 0.03 eV in r²SCAN+rVV10.", "eV": {"r²SCAN+rVV10": 0.52, "HSE06-D3(BJ)": 0.6, "rev-vdW-DF2": 0.55, "RPBE": 0.66}, "agreement": "The slab's 3 methods with dispersion span 0.08 eV, or 15% of r²SCAN+rVV10's value.", "zero_point_term_to_add_eV": {"r²SCAN+rVV10": -0.04}}, {"quantity": "largest rise", "definition": "Each method's own largest rise from one state to a later one, between the reactants and the products, among the states that it calculated. In r²SCAN+rVV10 it's from intermediate 2 to the products apart.", "eV": {"r²SCAN+rVV10": 0.83, "HSE06-D3(BJ)": 0.79, "rev-vdW-DF2": 0.71, "RPBE": 0.71}, "agreement": "The slab's 3 methods with dispersion span 0.12 eV, or 14% of r²SCAN+rVV10's value.", "zero_point_term_to_add_eV": {"r²SCAN+rVV10": -0.16}}, {"quantity": "adsorption energy", "definition": "The energy of intermediate 2 less that of the reactants apart. It's negative where the gas binds. The value includes a change of the surface's own, in which H159–O162 parted. Places near the reacting sites were searched, and DFT also began from the lowest pose of a separate search over the whole face.", "eV": {"r²SCAN+rVV10": -1.34, "HSE06-D3(BJ)": -1.43, "rev-vdW-DF2": -1.05, "RPBE": 0.05}, "agreement": "The slab's 3 methods with dispersion agree on the sign, and span 0.38 eV, or 28% of r²SCAN+rVV10's value. RPBE, without dispersion, has the opposite sign to r²SCAN+rVV10.", "zero_point_term_to_add_eV": {"r²SCAN+rVV10": 0.03}}, {"quantity": "reaction energy", "definition": "The energy of the products apart less that of the reactants apart. It's negative where the step releases energy. The surface after was relaxed from this path's end, and may not be in its lowest form.", "eV": {"r²SCAN+rVV10": -0.51, "HSE06-D3(BJ)": -0.64, "rev-vdW-DF2": -0.34, "RPBE": 0.21}, "agreement": "The slab's 3 methods with dispersion agree on the sign, and span 0.30 eV, or 59% of r²SCAN+rVV10's value. RPBE, without dispersion, has the opposite sign to r²SCAN+rVV10.", "zero_point_term_to_add_eV": {"r²SCAN+rVV10": -0.14}}, {"quantity": "reaction energy to the lowest product found", "definition": "The same equation's energy, to the lowest product of a separate search over sites and conformers, which a learned potential proposed and DFT relaxed. No path to that product was calculated. This case's series take this value. Its route or site, before it relaxed: at an OH bonded to one Zn, with that group's own hydrogen, from a start that also touches an OH bonded to three Zn. In it O143 is bonded to H156, Zn128, Zn136 and Zn152; O168 is bonded to Mo177 and Zn151; Mo177 is bonded to O179, O178, O168 and Cl180.", "eV": {"r²SCAN+rVV10": -0.68, "HSE06-D3(BJ)": -0.85, "rev-vdW-DF2": -0.56, "RPBE": -0.15}, "agreement": "The slab's 3 methods with dispersion agree on the sign, and span 0.29 eV, or 43% of r²SCAN+rVV10's value. RPBE, without dispersion, has the same sign as r²SCAN+rVV10."}, {"quantity": "reaction energy before anything leaves", "definition": "The energy of the path's end less that of the reactants apart.", "eV": {"r²SCAN+rVV10": -0.78, "HSE06-D3(BJ)": -0.85, "rev-vdW-DF2": -0.52, "RPBE": 0.48}, "agreement": "The slab's 3 methods with dispersion agree on the sign, and span 0.33 eV, or 42% of r²SCAN+rVV10's value. RPBE, without dispersion, has the opposite sign to r²SCAN+rVV10.", "zero_point_term_to_add_eV": {"r²SCAN+rVV10": -0.09}}, {"quantity": "desorption energy of what leaves", "definition": "The energy of the products apart less that of the path's end. It includes the surface's relaxation afterwards, and no barrier to it was searched for.", "eV": {"r²SCAN+rVV10": 0.27, "HSE06-D3(BJ)": 0.21, "rev-vdW-DF2": 0.18, "RPBE": -0.27}, "agreement": "The slab's 3 methods with dispersion agree on the sign, and span 0.09 eV, or 33% of r²SCAN+rVV10's value. RPBE, without dispersion, has the opposite sign to r²SCAN+rVV10.", "zero_point_term_to_add_eV": {"r²SCAN+rVV10": -0.05}}], "rate_constants": {"about": "log₁₀ of rates in s⁻¹ over one saddle at one site, by harmonic transition-state theory. Each takes its method's energies, and r²SCAN+rVV10's quantum vibrations of the atoms that the zero-point terms cover, with those under 50 cm⁻¹ raised to that. The spread is that of the methods with dispersion. It isn't the whole error, since tunnelling, other paths, anharmonic motion and the other atoms' entropy are left out. None is given where a barrier is too low for the theory, or from a molecule that the method binds by under 3kT. They haven't been checked against measurements, and aren't rates of growth or etching.", "tables": [{"of": "From intermediate 2 over saddle 2. The molecule can desorb instead, so this doesn't rank gases by how readily they react. The products lie above this saddle, so the whole step can be far slower.", "rates": [{"celsius": 100, "log10_per_second": {"r²SCAN+rVV10": 7.1, "HSE06-D3(BJ)": 6.3, "rev-vdW-DF2": 7.1, "RPBE": null}, "spread_in_decades": 0.8}, {"celsius": 200, "log10_per_second": {"r²SCAN+rVV10": 8.4, "HSE06-D3(BJ)": 7.8, "rev-vdW-DF2": 8.5, "RPBE": null}, "spread_in_decades": 0.7}, {"celsius": 300, "log10_per_second": {"r²SCAN+rVV10": 9.3, "HSE06-D3(BJ)": 8.8, "rev-vdW-DF2": 9.3, "RPBE": null}, "spread_in_decades": 0.5}, {"celsius": 400, "log10_per_second": {"r²SCAN+rVV10": 9.9, "HSE06-D3(BJ)": 9.5, "rev-vdW-DF2": 9.9, "RPBE": null}, "spread_in_decades": 0.4}]}, {"of": "Backwards from intermediate 2 over saddle 1.", "rates": [{"celsius": 100, "log10_per_second": {"r²SCAN+rVV10": 6.3, "HSE06-D3(BJ)": 5.2, "rev-vdW-DF2": 5.9, "RPBE": null}, "spread_in_decades": 1.1}, {"celsius": 200, "log10_per_second": {"r²SCAN+rVV10": 7.7, "HSE06-D3(BJ)": 6.9, "rev-vdW-DF2": 7.4, "RPBE": null}, "spread_in_decades": 0.8}, {"celsius": 300, "log10_per_second": {"r²SCAN+rVV10": 8.7, "HSE06-D3(BJ)": 8.0, "rev-vdW-DF2": 8.4, "RPBE": null}, "spread_in_decades": 0.7}, {"celsius": 400, "log10_per_second": {"r²SCAN+rVV10": 9.3, "HSE06-D3(BJ)": 8.7, "rev-vdW-DF2": 9.1, "RPBE": null}, "spread_in_decades": 0.6}]}]}, "notes": ["Where two minima follow each other on the path, the saddle between them wasn't located. They can differ in conformation or in bonding.", "HSE06-D3(BJ)'s exact exchange is on VASP's coarser grid (PRECFOCK = Fast). "], "states": {"about": "All of these are r²SCAN+rVV10's, unless a key names another method. An atom's number is its place in the cell, and a bonded neighbour is any atom within about 1.3 times the sum of the covalent radii, which at a saddle can be a mere contact. Energies count from the surface before the step, with any arriving gas far away. An imaginary wavenumber is from DFT's curvature along a direction that the optimiser's model gave, so its size is roughly a lower limit. Stiff vibrations are the harmonic ones above 1300 cm⁻¹, of the atoms around the reacting bonds alone. A slab's gap and edges are those of the whole thin slab at its k-points, surface states and underside included, so they aren't the material's own. Where a molecule has no bound empty level, its LUMO is a state of its box. The dipole is the whole cell's, and is positive where its positive end is on top. Bader's charges are from VASP's smooth valence density, in basins that critic2 found, and in tests lay up to 0.23 e from those of our DFT code (about 6% of Si's, and 10% of H's). ", "in_order": [{"state": "the surface before the step", "is": "a minimum", "lengths_Å": {"O162–H169": 1.0}, "stiff_vibrations_per_cm": [1691, 2944, 3063, 3815], "bonded_neighbours_Å": {"O162": "H169 1.00, H159 1.01, Zn141 2.02", "O164": "H173 0.96, Zn149 1.93", "H169": "O162 1.00"}, "bader_charges_e": {"O162": -1.35, "O164": -1.29, "H169": 0.69}, "gap_eV": {"r²SCAN+rVV10": 1.77, "HSE06-D3(BJ)": 3.11}, "band_edges_from_the_vacuum_eV": {"r²SCAN+rVV10": {"highest_filled": -5.85, "lowest_empty": -4.08}, "HSE06-D3(BJ)": {"highest_filled": -6.8, "lowest_empty": -3.69}}, "dipole_e_Å": -0.05}, {"state": "the arriving gas", "is": "a molecule of MoO₂Cl₂", "lengths_Å": {"Mo177–Cl180": 2.25}, "bonded_neighbours_Å": {"Mo177": "O179 1.68, O178 1.68, Cl181 2.25, Cl180 2.25", "Cl180": "Mo177 2.25"}, "bader_charges_e": {"Mo177": 2.43, "Cl180": -0.48}, "homo_lumo_gap_eV": {"r²SCAN+rVV10": 4.17, "HSE06-D3(BJ)": 5.24}}, {"state": "the path's start", "is": "a minimum", "energy_eV": -1.29, "lengths_Å": {"H169–Cl180": 2.79, "Mo177–O162": 3.72, "O162–H169": 0.98, "Mo177–O164": 2.05, "Mo177–Cl180": 2.38}, "stiff_vibrations_per_cm": [1646, 2593, 3477, 3515], "bonded_neighbours_Å": {"O162": "H169 0.98, H159 1.03, Zn141 2.02", "O164": "H173 0.98, Zn149 1.98, Mo177 2.05", "H169": "O162 0.98", "Mo177": "O178 1.67, O179 1.71, O164 2.05, Cl181 2.38, Cl180 2.38", "Cl180": "Mo177 2.38"}, "bader_charges_e": {"O162": -1.37, "O164": -1.29, "H169": 0.71, "Mo177": 2.53, "Cl180": -0.57, "sum over the atoms from the gas": -0.16}, "gap_eV": {"r²SCAN+rVV10": 1.78, "HSE06-D3(BJ)": 3.12}, "dipole_e_Å": -0.7}, {"state": "saddle 1", "is": "a saddle", "energy_eV": -0.83, "lengths_Å": {"H169–Cl180": 2.84, "Mo177–O162": 3.12, "O162–H169": 0.96, "Mo177–O164": 2.19, "Mo177–Cl180": 2.39}, "angles_deg": {"O162–H169–Cl180": 98, "Mo177–Cl180–H169": 65, "H169–O162–Mo177": 65, "Cl180–Mo177–O162": 68}, "stiff_vibrations_per_cm": [2663, 3643, 3814], "bonded_neighbours_Å": {"O162": "H169 0.96, Zn141 1.92", "O164": "H173 0.97, Zn149 1.97, Mo177 2.19", "H169": "O162 0.96", "Mo177": "O178 1.69, O179 1.69, O164 2.19, Cl181 2.27, Cl180 2.39", "Cl180": "Mo177 2.39"}, "bader_charges_e": {"O162": -1.3, "O164": -1.33, "H169": 0.62, "Mo177": 2.51, "Cl180": -0.58}, "gap_eV": {"r²SCAN+rVV10": 1.79, "HSE06-D3(BJ)": 3.13}, "dipole_e_Å": -0.57, "other_bonds_since_the_reactants": "O146–H159 formed, and H159–O162 parted"}, {"state": "intermediate 1", "is": "a minimum", "energy_eV": -1.22, "lengths_Å": {"H169–Cl180": 3.26, "Mo177–O162": 2.22, "O162–H169": 0.97, "Mo177–O164": 2.37, "Mo177–Cl180": 2.47}, "other_bonds_since_the_reactants": "O146–H159 formed, and H159–O162 parted"}, {"state": "intermediate 2", "is": "a minimum", "energy_eV": -1.34, "lengths_Å": {"H169–Cl180": 2.32, "Mo177–O162": 2.08, "O162–H169": 0.97, "Mo177–O164": 2.38, "Mo177–Cl180": 2.47}, "stiff_vibrations_per_cm": [2690, 3662, 3732], "bonded_neighbours_Å": {"O162": "H169 0.97, Zn141 1.96, Mo177 2.08", "O164": "H173 0.97, Zn149 1.93, Mo177 2.38", "H169": "O162 0.97", "Mo177": "O178 1.67, O179 1.74, O162 2.08, O164 2.38, Cl181 2.32, Cl180 2.47", "Cl180": "Mo177 2.47"}, "bader_charges_e": {"O162": -1.27, "O164": -1.3, "H169": 0.66, "Mo177": 2.6, "Cl180": -0.63}, "gap_eV": {"r²SCAN+rVV10": 1.79, "HSE06-D3(BJ)": 3.12}, "dipole_e_Å": -1.13, "other_bonds_since_the_reactants": "O146–H159 formed, and H159–O162 parted"}, {"state": "saddle 2", "is": "a saddle", "energy_eV": -0.74, "lengths_Å": {"H169–Cl180": 1.43, "Mo177–O162": 1.87, "O162–H169": 1.36, "Mo177–O164": 2.33, "Mo177–Cl180": 3.23}, "angles_deg": {"O162–H169–Cl180": 162, "Mo177–Cl180–H169": 44, "H169–O162–Mo177": 95, "Cl180–Mo177–O162": 59}, "imaginary_wavenumber_per_cm": 286, "stiff_vibrations_per_cm": [3050, 3717], "bonded_neighbours_Å": {"O162": "Mo177 1.87, Zn141 1.94", "O164": "H173 0.97, Zn149 1.94, Mo177 2.33", "H169": "Cl180 1.43", "Mo177": "O178 1.69, O179 1.72, O162 1.87, O164 2.33, Cl181 2.33", "Cl180": "H169 1.43"}, "bader_charges_e": {"O162": -1.13, "O164": -1.29, "H169": 0.47, "Mo177": 2.59, "Cl180": -0.56}, "gap_eV": {"r²SCAN+rVV10": 1.79, "HSE06-D3(BJ)": 3.12}, "dipole_e_Å": -1.14, "other_bonds_since_the_reactants": "O146–H159 formed, and H159–O162 parted"}, {"state": "the path's end", "is": "a minimum", "energy_eV": -0.78, "lengths_Å": {"H169–Cl180": 1.32, "Mo177–O162": 1.82, "O162–H169": 1.73, "Mo177–O164": 2.39, "Mo177–Cl180": 3.54}, "stiff_vibrations_per_cm": [2381, 2962, 3730], "bonded_neighbours_Å": {"O162": "Mo177 1.82, Zn141 1.93", "O164": "H173 0.97, Zn149 1.93, Mo177 2.39", "H169": "Cl180 1.32", "Mo177": "O178 1.69, O179 1.73, O162 1.82, O164 2.39, Cl181 2.33", "Cl180": "H169 1.32"}, "bader_charges_e": {"O162": -1.1, "O164": -1.3, "H169": 0.39, "Mo177": 2.58, "Cl180": -0.42}, "gap_eV": {"r²SCAN+rVV10": 1.79, "HSE06-D3(BJ)": 3.12}, "dipole_e_Å": -1.08, "other_bonds_since_the_reactants": "O146–H159 formed, and H159–O162 parted"}, {"state": "the surface after the step", "is": "a minimum", "lengths_Å": {"Mo177–O162": 1.78, "Mo177–O164": 2.54}, "stiff_vibrations_per_cm": [2851, 3756], "bonded_neighbours_Å": {"O162": "Mo177 1.78, Zn141 1.92", "O164": "H173 0.97, Zn149 1.92, Mo177 2.54", "Mo177": "O178 1.69, O179 1.74, O162 1.78, O164 2.54, Cl181 2.32"}, "bader_charges_e": {"O162": -1.05, "O164": -1.29, "Mo177": 2.57}, "gap_eV": {"r²SCAN+rVV10": 1.79, "HSE06-D3(BJ)": 3.12}, "band_edges_from_the_vacuum_eV": {"r²SCAN+rVV10": {"highest_filled": -7.03, "lowest_empty": -5.24}, "HSE06-D3(BJ)": {"highest_filled": -7.98, "lowest_empty": -4.86}}, "dipole_e_Å": -0.92, "other_bonds_since_the_reactants": "O146–H159 formed, and H159–O162 parted"}, {"state": "the leaving gas", "is": "a molecule of HCl", "lengths_Å": {"H169–Cl180": 1.28}, "stiff_vibrations_per_cm": [2968], "bonded_neighbours_Å": {"H169": "Cl180 1.28", "Cl180": "H169 1.28"}, "bader_charges_e": {"H169": 0.28, "Cl180": -0.28}, "homo_lumo_gap_eV": {"r²SCAN+rVV10": 7.8, "HSE06-D3(BJ)": 8.31}}]}, "structures": {"about": "Positions in Å of the reacting groups and the atoms that hold them, with the vacuum along +z. The slab is periodic in its plane, so two bonded atoms may be printed a cell apart. The minima and saddles are r²SCAN+rVV10's.", "the path's start": "Zn141 4.87 7.82 17.83; Zn149 1.58 7.78 17.77; H159 5.09 5.58 18.84; O162 5.25 6.49 19.29; O164 0.98 7.15 19.55; H169 4.75 6.46 20.13; H173 0.06 6.81 19.59; Mo177 2.07 6.70 21.21; O178 1.45 7.16 22.70; O179 3.59 5.97 21.44; Cl180 3.11 8.70 20.45; Cl181 0.92 4.64 20.89", "saddle 1": "Zn141 4.88 7.80 17.92; Zn149 1.59 7.71 17.84; H159 4.94 5.06 18.55; O162 5.25 6.45 19.23; O164 1.15 6.59 19.40; H169 5.34 6.70 20.15; H173 0.23 6.67 19.69; Mo177 2.66 6.18 20.93; O178 3.87 6.27 22.11; O179 3.04 4.79 20.06; Cl180 3.11 8.45 20.31; Cl181 0.87 5.74 22.26", "saddle 2": "Zn141 4.80 7.85 17.72; Zn149 1.64 7.70 17.85; H159 4.65 4.63 18.58; O162 4.37 7.30 19.53; O164 1.77 6.54 19.39; H169 3.88 8.41 20.15; H173 1.02 6.60 20.01; Mo177 3.62 6.09 20.74; O178 4.77 6.16 21.97; O179 3.84 4.55 19.99; Cl180 3.11 9.27 21.00; Cl181 1.79 5.87 22.18", "the path's end": "Zn141 4.80 7.85 17.75; Zn149 1.64 7.69 17.85; H159 4.62 4.61 18.56; O162 4.40 7.29 19.56; O164 1.78 6.54 19.39; H169 4.04 8.72 20.47; H173 1.05 6.61 20.03; Mo177 3.71 6.06 20.71; O178 4.93 6.00 21.88; O179 3.79 4.52 19.91; Cl180 3.52 9.53 21.36; Cl181 1.95 6.09 22.23"}, "notes_on_the_results": {"doubts": ["By intermediate 1, H159–O162 parted too. The equation doesn't show that, and the energies include it."]}, "run_times": ["search for the step's paths with the learned potential PET-MAD and D3(BJ) (181 atoms): 10,507 s on 16 vCPUs (AMD EPYC).", "first guesses at the step's saddles with the learned potential PET-MAD and D3(BJ) (181 atoms): 610 s on 16 vCPUs (AMD EPYC).", "searches for saddles and their ends with a learned potential, and not DFT, 3 runs (181 atoms): 47 to 437 s each on one shared H100.", "turning groups about their bonds, with no energies: 4 s on 4 vCPUs (AMD EPYC).", "relaxations with a learned potential, and not DFT, 2 runs (179 to 181 atoms): 40 to 46 s each on one shared H100.", "checks of the proposed structures with the learned potential PET-MAD and D3(BJ), 2 runs (181 atoms): 49 to 1,050 s each on 8 vCPUs (AMD EPYC, Intel Xeon).", "r²SCAN+rVV10 relaxation in VASP, with the learned potential PET-MAD choosing the steps, 11 runs (176 to 181 atoms): 1,188 to 6,623 s each on 32 vCPUs (AMD EPYC, Intel Xeon).", "r²SCAN+rVV10 single point in VASP, after a rough start in RPBE, 17 runs (176 to 181 atoms): 965 to 4,651 s each on 32 vCPUs (AMD EPYC, Intel Xeon).", "r²SCAN+rVV10 relaxation of a molecule in VASP, with the learned potential PET-MAD choosing the steps, 2 runs (2 to 5 atoms): 71 to 668 s each on 8 vCPUs (AMD EPYC, Intel Xeon).", "r²SCAN+rVV10 single point of a molecule in VASP, after a rough start in RPBE, 2 runs (2 to 5 atoms): 74 to 157 s each on 8 vCPUs (AMD EPYC).", "r²SCAN+rVV10 search for saddles and their ends in VASP, with the learned potential PET-MAD choosing the steps (181 atoms): 38,888 s on 32 vCPUs (AMD EPYC).", "search for the lowest product with the learned potential PET-MAD and D3(BJ) (181 atoms): 871 s on 16 vCPUs (Intel Xeon).", "relaxations with the learned potential PET-MAD and D3(BJ) (179 atoms): 315 s on 16 vCPUs (AMD EPYC).", "rev-vdW-DF2 single point in VASP, after a rough start in RPBE, 5 runs (176 to 181 atoms): 1,038 to 3,510 s each on 16 vCPUs (AMD EPYC, Intel Xeon).", "RPBE single point in VASP, after a rough start in RPBE, 8 runs (176 to 181 atoms): 896 to 2,481 s each on 16 vCPUs (AMD EPYC, Intel Xeon).", "HSE06-D3(BJ) single point in VASP, after a rough start in RPBE, 8 runs (176 to 181 atoms): 1,865 to 9,871 s each on 32 vCPUs (AMD EPYC, Intel Xeon).", "rev-vdW-DF2 single point of a molecule in VASP, after a rough start in RPBE, 2 runs (2 to 5 atoms): 37 to 395 s each on 8 vCPUs (AMD EPYC, Intel Xeon).", "RPBE single point of a molecule in VASP, after a rough start in RPBE, 2 runs (2 to 5 atoms): 19 to 190 s each on 8 vCPUs (AMD EPYC, Intel Xeon).", "HSE06-D3(BJ) single point of a molecule in VASP, after a rough start in RPBE, 2 runs (2 to 5 atoms): 24 to 81 s each on 8 vCPUs (AMD EPYC, Intel Xeon).", "a single point in VASP, with no result as it ran out of memory, 3 runs: 1,772 to 1,829 s each on 16 vCPUs (AMD EPYC).", "rev-vdW-DF2 single point in VASP, after a rough start in RPBE, 3 runs (181 atoms): 1,491 to 1,821 s each on 32 vCPUs (AMD EPYC).", "r²SCAN+rVV10 force constants by finite differences in VASP, 7 runs (176 to 181 atoms): 17,281 to 28,554 s each on 32 vCPUs (AMD EPYC, Intel Xeon).", "r²SCAN+rVV10 force constants by finite differences in VASP, 2 runs (2 to 5 atoms): 233 to 1,636 s each on 8 vCPUs (AMD EPYC, Intel Xeon)."]}